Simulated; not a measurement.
{"formula": "CaBeCl4", "space_group": "I4_1/amd", "property": "band gap", "method": {"name": "HSE06, without phonons or spin–orbit coupling, but for the values that name the coupling", "program": "dft"}, "notes": ["HSE06's band edges were sought on its k-mesh, at points where the ground state's bands lie at or near their edges, and where its own levels pointed to a narrower gap. So a place that symmetry doesn't fix is usually taken from those bands, and is only rough.", "Coordinates of k are in the reciprocal axes of the conventional cell."], "structure": {"origin_choice": 2, "cell": {"a": 8.733, "c": 7.395}, "sites": [["Ca", "4a", 0, 0.75, 0.125], ["Be", "4b", 0, 0.25, 0.375], ["Cl", "16h", 0, 0.0691, 0.2037]], "relaxed_in": "r²SCAN", "starting_structure": "a calculated one from the Alexandria database"}, "values": {"band_gap_eV": 7.47, "gap_type": "indirect, but nearly direct", "valence_top_at": "near k = (0, 0, 0.25)", "conduction_bottom_at": "Γ", "least_direct_gap_eV": 7.49, "least_direct_gap_at": "Γ", "band_gap_with_spin_orbit_eV": 7.47}, "ground_state": {"method": "r²SCAN", "program": "dft", "energy_above_hull_meV_per_atom": 21, "band_gap_eV": 6.45, "magnetic_order": "none"}, "notes_on_the_results": {"notes": ["At their nearest, the two edges' k-points lie 0.21 Å⁻¹ apart.", "Spin–orbit coupling doesn't change the gap in r²SCAN on this structure, and so is taken not to change HSE06's."], "on_the_method": {"known_error": "In our tests on 19 halides to which it gave over 6 eV, HSE06 was 2 eV narrower than the measured gap on average."}}, "run_times": {"this_property": ["HSE06 single point with band energies (12 atoms, 3×3×3 k-mesh, bands at 7 k-points): 15 s on 16 vCPUs (Intel Xeon).", "r²SCAN+SOC single point with band energies (12 atoms, 32 k-points, with a search for the band edges over many further k-points): 10 s on 16 vCPUs (Intel Xeon).", "Together these used 6.7 vCPU-minutes.", "Of these, the runs added for a study of the band edges with spin–orbit coupling (methods run: r²SCAN+SOC) used 2.7 vCPU-minutes.", "A calculation may also rest on runs that weren't added for it."]}}